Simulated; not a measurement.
{"formula": "Mn2AlO6", "space_group": "P-31m", "property": "optical response and colour of a metal", "method": {"name": "r²SCAN+U (U = 1.7 eV on Mn)", "program": "dft", "known_error": "In our tests on 21 metals, its reflectance near 633 nm missed the measured one by 4 percentage points in the median, but by 19 to 28 in copper, TiN and AuAl₂, and in an earlier test by 38 in VN."}, "notes": ["The spectrum is that of independent particles, without local fields or spin–orbit coupling. The free electrons' damping isn't calculated, but taken as 0.1 eV. The transitions between bands are smeared by 0.1 eV, and their lifetimes, which would smooth peaks and dips, are left out.", "A reflectance is a flat surface's at normal incidence, and the colour is that of its mirror reflection in daylight. They and ε are means over polarisations. The film is free-standing and has that mean ε, and the sunlight is AM1.5G. The sphere is far smaller than the wavelength, and a value for a range is a mean over photon energy. The dip is the lowest clear local minimum from 390 to 750 nm, and its place is only rough.", "These are the figures of the magnetic order that is given, and can change much with that order. The plasma energy and colour can be far off if the moments are false.", "The lowest plasmon is taken as the first energy at which ε₁ rises through zero with an ε₂ under 2, or under 5 if that zero is sharp. The strongest peak of energy loss can lie far higher. Over 8 eV ε₁ often grazes zero, so the plasmon can be many eV wide, and another zero could have counted. Its energy hasn't been tested against measurement.", "The remaining notes are on the crystal's structure and ground state.", "r²SCAN+U can choose the wrong magnetic order, or give one to a crystal that really has none."], "caution": "The crystal's structure or ground state is in some doubt; see the notes after the results.", "structure": {"cell": {"a": 4.767, "c": 4.139}, "sites": [["Mn", "2c", "1/3", "2/3", 0], ["Al", "1b", 0, 0, 0.5], ["O", "6k", 0.3383, 0, 0.2451]], "relaxed_in": "r²SCAN+U (U = 1.7 eV on Mn)", "starting_structure": "a calculated one from the Alexandria database"}, "values": {"unscreened_plasma_energy_of_free_electrons_eV": 1.28, "least_unscreened_plasma_energy_over_polarisations_eV": 1.11, "polarisation_of_plasmon_and_onset": "along c", "lowest_plasmon_eV": 9.31, "interband_onset_eV": null, "reflectance_percent": {"450 nm": 24, "550 nm": 22, "633 nm": 18, "650 nm": 19}, "permittivity_at_633_nm": {"ε1": 5.1, "ε2": 1.3}, "dip_in_reflectance": {"wavelength_nm": 620, "reflectance_percent": 17}, "interband_ε2": {"0.5 eV": 7.3, "0.75 eV": 9.8, "1 eV": 4.4, "1.25 eV": 5.5, "1.5 eV": 2.4, "2 eV": 1.0, "3 eV": 3.0, "5 eV": 8.0}, "colour_CIELAB": {"L*": 53, "a*": -5, "b*": -5, "C*": 7}, "sunlight_absorbed_by_an_opaque_piece_percent": 76, "daylight_through_a_10_nm_film_percent": 77, "width_of_hyperbolic_range_eV": 0.0, "absorption_of_a_small_sphere_in_water_um2_per_um3": {"400 to 700 nm": 5.7, "700 to 1350 nm": 6.5}, "mean_interband_ε2_from_800_to_2500_nm": 6.1}, "ground_state": {"method": "r²SCAN+U", "program": "dft", "energy_above_hull_meV_per_atom": 111, "magnetic_order": "ferromagnetic"}, "notes_on_the_results": {"notes": ["The free electrons' plasma energy is 1.28 eV (1.1 across c and 1.6 along c). The plasmon is given for light polarised along c, where the crystal conducts best. That polarisation's ε₁ first rises through zero at 0.40 eV, but with an ε₂ of 8.0 that is too damped to count as a plasmon. The lowest zero that is sharp, or has little loss, is the plasmon at 9.31 eV.", "Up to 8 eV, the mean ε₂ of the transitions between bands has local peaks of 11 at 0.7 eV and 9.3 at 4.8 eV. For light polarised along c, the ε₂ of the transitions between bands is already over 1 at 0.3 eV, the lowest energy that is looked at, so no onset is given. A clear window, in which it stays under 1 just above the plasmon, is looked for only where the plasmon lies under 5 eV.", "At 633 nm, depending on the polarisation, it reflects 20% across c and 13% along c, a contrast of 7 points.", "Between 0.5 and 5 eV, a small sphere of it in water absorbs with its most prominent peak at 0.88 eV, where its cross-section for each volume is 8.6 μm² per μm³ and ε is 1.1 + 6.0i for the polarisation that absorbs most. By 5 eV that cross-section has risen further, to 50. The sphere's plasmon needs ε₁ near −3.5 and a small ε₂.", "From 6.27 eV to 6.88 eV, ε₁ is negative for one polarisation and positive for another, and that is the widest of several such stretches. But to count as hyperbolic it has to be larger in size than ε₂ in both, and no such range is 0.05 eV wide. Within that stretch it comes nearest at 6.40 eV, where ε is −0.38 + 5.4i across c and 1.4 + 3.6i along c.", "The remaining notes are on the crystal's structure and ground state.", "The Mn ions lie on a symmetry axis and, by a rough count from the net moment, may have their d level partly filled. Uniform strains that split it led to no clearly lower state, but no run started from a Jahn–Teller distortion that alternates from ion to ion. So r²SCAN+U could have missed a gap that needs such a distortion, or an order of the orbitals or charges.", "The crystal comes out as a metal with its U, which suits insulators: a U favours moments, and an order of charges or orbitals that would open a gap can be missed."]}, "run_times": {"this_property": ["r²SCAN+U single point with independent-particle optics (9 atoms, 1,200 k-points, 77 bands, k·p interpolation between the k-points, spin-polarised): 29 s on 16 vCPUs (AMD EPYC)."]}}